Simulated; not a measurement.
{"formula": "CsMnThS3", "space_group": "Cmcm", "property": "band gap", "method": {"name": "HSE06, without phonons or spin–orbit coupling", "program": "dft", "known_error": "In our tests HSE06 and r²SCAN disagreed on which magnets are half-metals, as on Co₂MnSi and Co₂FeSi, and we have no test of one spin's gap against measurement."}, "notes": ["HSE06 exaggerates a metal's splitting of the spins, and can make a half-metal of one that really has no such gap, or no moments.", "The calculation keeps the crystal's symmetry, so it could miss a gap that needs orbitals or charges to order, or atoms to pair.", "The remaining notes are on the crystal's structure and ground state.", "Without a U, r²SCAN+rVV10 can turn an insulating sulfide or selenide with moments into a metal, as r²SCAN did GaV₄S₈ in our tests, though most such metals had no gap in HSE06 either.", "r²SCAN+rVV10 can give a metal moments that are too large, or that the real one lacks, and can choose the wrong order."], "caution": "The crystal's structure or ground state is in some doubt; see the notes after the results.", "structure": {"cell": {"a": 4.144, "b": 15.117, "c": 10.743}, "sites": [["Cs", "4c", 0, 0.2636, 0.25], ["Mn", "4c", 0, 0.5353, 0.25], ["Th", "4a", 0, 0, 0], ["S", "4c", 0, 0.9504, 0.25], ["S", "8f", 0, 0.3813, 0.562]], "relaxed_in": "r²SCAN+rVV10", "starting_structure": "a calculated one from the Open Quantum Materials Database"}, "values": {"band_gap_eV": 0.0, "gap_of_one_spin_eV": 2.99}, "ground_state": {"method": "r²SCAN+rVV10", "program": "dft", "energy_above_hull_meV_per_atom": 48, "band_gap_eV": 0.0, "band_gap_with_spin_orbit_eV": 0.0, "magnetic_order": "ferromagnetic", "kind_of_order_is_decided_in_this_method": false}, "notes_on_the_results": {"notes": ["The valence and conduction bands overlap, by at least 0.64 eV.", "It is a half-metal in HSE06: the majority spin has a gap of 2.99 eV, with the Fermi level about 2.7 eV above the gap's lower edge.", "In r²SCAN+rVV10 it is a half-metal too.", "The remaining notes are on the crystal's structure and ground state.", "The magnetic order is undecided, since the lowest states are too close to rank with confidence."]}, "run_times": {"this_property": ["HSE06 single point with band energies (12 atoms, 81 k-points, bands at 9 k-points, spin-polarised): 85 s on 16 vCPUs (Intel Xeon).", "HSE06 single point with band energies (12 atoms, 81 k-points, bands at 9 k-points, spin-polarised): 79 s on 32 vCPUs (AMD EPYC).", "PBEsol+U single point, 2 runs (12 atoms, 10 k-points, spin-polarised): 12 to 13 s each on 4 vCPUs (AMD EPYC).", "PBEsol+U search for the lowest filling of the orbitals (12 atoms, 10 k-points, spin-polarised, light settings): 35 s on 4 vCPUs (AMD EPYC).", "Together these used 69 vCPU-minutes."]}}